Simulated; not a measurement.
{"formula": "Li4SeO5", "space_group": "C2/c", "property": "orbital make-up of the electronic states", "method": {"name": "r²SCAN, with Löwdin's projections of the states", "program": "our DFT code", "known_error": "In our tests on 61 crystals, our DFT code and VASP agreed within 0.05 eV on a centre and 1 point on a share nine times in ten, but another choice of orbitals often changes a share by 10 to 60% of itself, and typically moves a centre by 0.1 eV, or by 0.3 for an early metal's d and 0.7 for a metal's p."}, "notes": ["Our DFT code projects the states on free atoms' orbitals, made orthogonal by Löwdin's method, and our own script averages over energy, so counts and shares are approximate.", "A shell's centre is the mean energy of the middle 80% of its filled states, over all its element's atoms, and its marks are the means around their 10% and 90% points. Its count includes its share of the bonds, so a formally empty shell has one too.", "What a shell has below the lowest energy that is counted, as in the 2s bands of N, O and F, is left out, so its count can be short.", "Energies are from the valence-band top, and states are counted down to −12 eV. A shell may have gaps between its marks, so its centre is a mean and needn't be a level. Weight in a distant band can pull a mark far out, and the centre too.", "The shares of the highest filled and the lowest empty state are means over any states that are degenerate with them. Those within 0.3 eV can differ, since a flatter band nearby can outweigh that state.", "These states are calculated without spin–orbit coupling, which would split Se 4p.", "The remaining notes are on the crystal's structure and ground state.", "The gap in r²SCAN is typically 20 to 30% too narrow, by our tests."], "caution": "Some of these results are doubtful; see the notes after them.", "structure": {"cell": {"a": 8.692, "b": 5.725, "c": 7.797, "beta": 98.22}, "sites": [["Li", "8f", 0.1063, 0.1717, 0.4432], ["Li", "8f", 0.1984, 0.3354, 0.1464], ["Se", "4e", 0, 0.6714, 0.25], ["O", "4e", 0, 0.3711, 0.25], ["O", "8f", 0.0889, 0.1785, 0.9265], ["O", "8f", 0.178, 0.3288, 0.6596]], "relaxed_in": "r²SCAN", "starting_structure": "a calculated one from the Materials Project"}, "values": {"filled_shells": {"Se 4p": {"electrons_per_atom": 1.4, "centre_eV": -5.99, "lower_mark_eV": -6.3, "upper_mark_eV": -5.3}, "O 2p": {"electrons_per_atom": 5.1, "centre_eV": -2.4, "lower_mark_eV": -6.0, "upper_mark_eV": -0.5}}, "shares_within_0.3_eV_of_the_valence_band_top_percent": {"O 2p": 99, "the rest": 1}, "shares_within_0.3_eV_of_the_conduction_band_bottom_percent": {"O 2p": 42, "the rest": 58}, "shares_of_the_highest_filled_state_percent": {"O 2p": 99, "the rest": 1}, "shares_of_the_lowest_empty_state_percent": {"O 2p": 37, "the rest": 63}}, "ground_state": {"method": "r²SCAN", "program": "our DFT code", "energy_above_hull_meV_per_atom": 0, "magnetic_order": "none"}, "notes_on_the_results": {"notes": ["The rest of the states lies in shells that aren't named, such as most elements' outer s, or in no orbital, as between the atoms. At the conduction-band bottom it is so large that the named shells are a poor description. Most metals' empty p shells aren't projected on, so their neighbours' counts and shares take in part of that weight.", "The remaining notes are on the crystal's structure and ground state.", "Learned potentials relaxed some other structures of this formula and put them higher, and DFT didn't calculate them, so one may still be lower."]}, "run_times": {"this_property": ["Our DFT code, r²SCAN single point with density of states (20 atoms, 144 k-points, 1,008-point k-mesh for the density of states): 23 s on 16 vCPUs (AMD EPYC)."]}}